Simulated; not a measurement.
{"formula": "Ba2La4As3O2", "space_group": "I4/mmm", "property": "optical response and colour of a metal", "method": {"name": "r²SCAN+rVV10", "program": "dft", "known_error": "In our tests on 21 metals, its reflectance near 633 nm missed the measured one by 4 percentage points in the median, but by 19 to 28 in copper, TiN and AuAl₂, and in an earlier test by 38 in VN."}, "notes": ["The spectrum is that of independent particles, without local fields or spin–orbit coupling. The free electrons' damping isn't calculated, but taken as 0.1 eV. The transitions between bands are smeared by 0.1 eV, and their lifetimes, which would smooth peaks and dips, are left out.", "A reflectance is a flat surface's at normal incidence, and the colour is that of its mirror reflection in daylight. They and ε are means over polarisations. The film is free-standing and has that mean ε, and the sunlight is AM1.5G. The sphere is far smaller than the wavelength, and a value for a range is a mean over photon energy. The dip is the lowest clear local minimum from 390 to 750 nm, and its place is only rough.", "r²SCAN+rVV10 misplaces the f levels of La, so the transitions from or to them are unreliable.", "The lowest plasmon is taken as the first energy at which ε₁ rises through zero with an ε₂ under 2, or under 5 if that zero is sharp. The strongest peak of energy loss can lie far higher. Over 8 eV ε₁ often grazes zero, so the plasmon can be many eV wide, and another zero could have counted. Its energy hasn't been tested against measurement."], "structure": {"cell": {"a": 4.835, "c": 25.589}, "sites": [["Ba", "4e", 0, 0, 0.3008], ["La", "8g", 0, 0.5, 0.077], ["As", "2a", 0, 0, 0], ["As", "4e", 0, 0, 0.1654], ["O", "4e", 0, 0, 0.4039]], "relaxed_in": "r²SCAN+rVV10", "starting_structure": "a calculated one from the Alexandria database"}, "values": {"unscreened_plasma_energy_of_free_electrons_eV": 2.55, "least_unscreened_plasma_energy_over_polarisations_eV": 0.25, "polarisation_of_plasmon_and_onset": "across c", "lowest_plasmon_eV": 10.87, "interband_onset_eV": null, "reflectance_percent": {"450 nm": 34, "550 nm": 25, "633 nm": 21, "650 nm": 20}, "permittivity_at_633_nm": {"ε1": 5.3, "ε2": 3.6}, "dip_in_reflectance": {"wavelength_nm": 660, "reflectance_percent": 20}, "interband_ε2": {"0.5 eV": 16, "0.75 eV": 14, "1 eV": 12, "1.25 eV": 5.0, "1.5 eV": 5.9, "2 eV": 3.5, "3 eV": 9.5, "5 eV": 8.1}, "colour_CIELAB": {"L*": 57, "a*": 0, "b*": -13, "C*": 13}, "sunlight_absorbed_by_an_opaque_piece_percent": 65, "daylight_through_a_10_nm_film_percent": 61, "width_of_hyperbolic_range_eV": 0.09, "absorption_of_a_small_sphere_in_water_um2_per_um3": {"400 to 700 nm": 9.9, "700 to 1350 nm": 13}, "mean_interband_ε2_from_800_to_2500_nm": 11}, "ground_state": {"method": "r²SCAN+rVV10", "program": "dft", "energy_above_hull_meV_per_atom": 39, "magnetic_order": "none"}, "notes_on_the_results": {"notes": ["The free electrons' plasma energy is 2.55 eV (3.1 across c and 0.2 along c). The plasmon is given for light polarised across c, where the crystal conducts best. That polarisation's ε₁ first rises through zero at 1.37 eV, but with an ε₂ of 5.0 that is too damped to count as a plasmon. The lowest zero that is sharp, or has little loss, is the plasmon at 10.87 eV.", "Up to 8 eV, the mean ε₂ of the transitions between bands has local peaks of 17 at 0.6 eV, 11 at 3.8 eV and 8.1 at 5.0 eV. For light polarised across c, the ε₂ of the transitions between bands is already over 1 at 0.3 eV, the lowest energy that is looked at, so no onset is given. A clear window, in which it stays under 1 just above the plasmon, is looked for only where the plasmon lies under 5 eV.", "At 633 nm, depending on the polarisation, it reflects 19% across c and 25% along c, a contrast of 6 points.", "Between 0.5 and 5 eV, a small sphere of it in water absorbs with its most prominent peak at 1.28 eV, where its cross-section for each volume is 15 μm² per μm³ and ε is −1.4 + 5.7i for the polarisation that absorbs most. By 5 eV that cross-section has risen further, to 46. The sphere's plasmon needs ε₁ near −3.5 and a small ε₂.", "From 0.3 eV, the lowest energy that is looked at, to 0.39 eV the crystal is hyperbolic: ε₁ is negative for one polarisation and positive for another, and in both larger in size than ε₂. The loss matters least at 0.30 eV, where ε is −70 + 51i across c and 17 + 1.3i along c. Its upper end is set by the negative ε₁, and just beyond it ε is −34 + 35i across c."]}, "run_times": {"this_property": ["r²SCAN+rVV10 single point with independent-particle optics (11 atoms, 243 k-points, 203 bands, k·p interpolation between the k-points): 2.4 min on 4 vCPUs (AMD EPYC)."]}}